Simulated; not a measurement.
{"formula": "C11H11ClN2Sn", "space_group": "P-1", "property": "electric field gradients and quadrupole couplings", "method": {"name": "r²SCAN+rVV10", "program": "dft", "known_error": "In our tests on 74 crystals, 83 quadrupole couplings of various elements lay typically 10% from the measured ones, and within 25% four times in five, though small ones can be far off."}, "notes": ["The gradients are for atoms at rest. Vzz is the tensor's principal value of largest size. A coupling is the size of eQVzz/h, for the isotope's tabulated quadrupole moment Q (Stone, IAEA, INDC(NDS)-0833, 2021). A site's number counts its element's sites in the structure's order.", "Spin–orbit coupling is left out, which can move the gradients at and beside Sn. In our tests it moved some heavy elements' by next to nothing, and Bi's in Bi₂Se₃ by over half.", "Our tests had no ²H, and no ¹⁴N in a molecule. Where water or a CH₃, NH₃ or NH₄ group turns, a measured coupling is an average, and can be far smaller.", "The remaining notes are on the crystal's structure and ground state.", "In a crystal of molecules, the gap in r²SCAN+rVV10 was typically 35 to 45% narrower than by G₀W₀ in our tests."], "caution": "Some of these results are doubtful; see the notes after them.", "values": {"sites": {"N1": {"Vzz_1e21_V_per_m2": -3.91, "asymmetry": 0.76, "isotope": "14N", "quadrupole_coupling_size_MHz": 1.93, "highest_NQR_line_MHz": 1.81}, "N2": {"Vzz_1e21_V_per_m2": 3.9, "asymmetry": 0.23, "isotope": "14N", "quadrupole_coupling_size_MHz": 1.93, "highest_NQR_line_MHz": 1.55}, "H1": {"Vzz_1e21_V_per_m2": 2.69, "asymmetry": 0.09, "isotope": "2H", "quadrupole_coupling_size_MHz": 0.186, "highest_NQR_line_MHz": 0.143}, "H2": {"Vzz_1e21_V_per_m2": 2.77, "asymmetry": 0.03, "isotope": "2H", "quadrupole_coupling_size_MHz": 0.192, "highest_NQR_line_MHz": 0.145}, "H3": {"Vzz_1e21_V_per_m2": 2.91, "asymmetry": 0.06, "isotope": "2H", "quadrupole_coupling_size_MHz": 0.201, "highest_NQR_line_MHz": 0.154}, "H4": {"Vzz_1e21_V_per_m2": 2.82, "asymmetry": 0.03, "isotope": "2H", "quadrupole_coupling_size_MHz": 0.195, "highest_NQR_line_MHz": 0.148}, "H5": {"Vzz_1e21_V_per_m2": 2.74, "asymmetry": 0.02, "isotope": "2H", "quadrupole_coupling_size_MHz": 0.19, "highest_NQR_line_MHz": 0.143}, "H6": {"Vzz_1e21_V_per_m2": 2.98, "asymmetry": 0.07, "isotope": "2H", "quadrupole_coupling_size_MHz": 0.206, "highest_NQR_line_MHz": 0.158}, "H7": {"Vzz_1e21_V_per_m2": 2.82, "asymmetry": 0.04, "isotope": "2H", "quadrupole_coupling_size_MHz": 0.195, "highest_NQR_line_MHz": 0.148}, "H8": {"Vzz_1e21_V_per_m2": 2.78, "asymmetry": 0.03, "isotope": "2H", "quadrupole_coupling_size_MHz": 0.192, "highest_NQR_line_MHz": 0.145}, "H9": {"Vzz_1e21_V_per_m2": 2.85, "asymmetry": 0.07, "isotope": "2H", "quadrupole_coupling_size_MHz": 0.197, "highest_NQR_line_MHz": 0.151}, "H10": {"Vzz_1e21_V_per_m2": 2.78, "asymmetry": 0.02, "isotope": "2H", "quadrupole_coupling_size_MHz": 0.192, "highest_NQR_line_MHz": 0.145}, "H11": {"Vzz_1e21_V_per_m2": 2.82, "asymmetry": 0.04, "isotope": "2H", "quadrupole_coupling_size_MHz": 0.195, "highest_NQR_line_MHz": 0.148}, "Sn": {"Vzz_1e21_V_per_m2": -29.7, "asymmetry": 0.19}, "C1": {"Vzz_1e21_V_per_m2": 3.06, "asymmetry": 0.95}, "C2": {"Vzz_1e21_V_per_m2": 0.57, "asymmetry": 0.47}, "C3": {"Vzz_1e21_V_per_m2": 2.28, "asymmetry": 0.07}, "C4": {"Vzz_1e21_V_per_m2": -2.12, "asymmetry": 0.48}, "C5": {"Vzz_1e21_V_per_m2": -2.8, "asymmetry": 0.91}, "C6": {"Vzz_1e21_V_per_m2": 1.46, "asymmetry": 0.81}, "C7": {"Vzz_1e21_V_per_m2": 4.12, "asymmetry": 0.04}, "C8": {"Vzz_1e21_V_per_m2": 1.3, "asymmetry": 0.09}, "C9": {"Vzz_1e21_V_per_m2": 2.54, "asymmetry": 0.33}, "C10": {"Vzz_1e21_V_per_m2": 2.19, "asymmetry": 0.31}, "C11": {"Vzz_1e21_V_per_m2": 0.75, "asymmetry": 0.3}, "Cl": {"Vzz_1e21_V_per_m2": 11.1, "asymmetry": 0.15, "Vzz_axis": "towards a neighbouring Sn", "isotope": "35Cl", "quadrupole_coupling_size_MHz": 21.9, "highest_NQR_line_MHz": 11.0}}}, "structure": {"cell": {"a": 7.957, "b": 9.047, "c": 8.903, "alpha": 112.59, "beta": 105.23, "gamma": 96.32}, "sites": [["N", "2i", 0.1321, 0.4099, 0.3007], ["N", "2i", 0.1746, 0.7083, 0.5496], ["H", "2i", 0.0091, 0.2479, 0.0449], ["H", "2i", 0.0073, 0.9714, 0.6302], ["H", "2i", 0.1634, 0.0275, 0.0702], ["H", "2i", 0.185, 0.0928, 0.825], ["H", "2i", 0.2182, 0.0522, 0.6261], ["H", "2i", 0.3744, 0.9232, 0.9663], ["H", "2i", 0.3801, 0.0834, 0.3571], ["H", "2i", 0.404, 0.4947, 0.8718], ["H", "2i", 0.4297, 0.349, 0.6066], ["H", "2i", 0.4101, 0.4195, 0.1639], ["H", "2i", 0.4748, 0.3021, -0.013], ["Sn", "2i", 0.0051, 0.6157, 0.2832], ["C", "2i", 0.1031, 0.2642, 0.1664], ["C", "2i", 0.1521, 0.9987, 0.6934], ["C", "2i", 0.1886, 0.1433, 0.1813], ["C", "2i", 0.2135, 0.8499, 0.6946], ["C", "2i", 0.2449, 0.442, 0.4602], ["C", "2i", 0.261, 0.5989, 0.5945], ["C", "2i", 0.3087, 0.175, 0.3421], ["C", "2i", 0.3231, 0.8317, 0.8339], ["C", "2i", 0.3359, 0.3231, 0.4819], ["C", "2i", 0.3568, 0.6742, 0.7725], ["C", "2i", 0.4751, 0.6084, 0.878], ["Cl", "2i", 0.2547, 0.7193, 0.1987]], "relaxed_in": "r²SCAN+rVV10", "starting_structure": "a measured one from the Crystallography Open Database"}, "ground_state": {"method": "r²SCAN+rVV10", "program": "dft", "energy_above_hull_meV_per_atom": 156, "magnetic_order": "none"}, "notes_on_the_results": {"notes": ["By Löwdin's projections, Cl's p orbital along the axis of Vzz holds 1.69 electrons, and the two across it 1.93 each on average. These counts move charge from anions to cations, so they compare only between sites with like neighbours, and to about 0.03 electron. In our tests such counts followed large changes of a gradient, but not always those of about 10%.", "Where the asymmetry is near 1, Vzz's sign and axis say little."]}, "run_times": {"this_property": ["r²SCAN+rVV10 single point with electric field gradients (52 atoms, 80 k-points): 29 s on 16 vCPUs (Intel Xeon).", "r²SCAN+rVV10 single point (52 atoms, 80 k-points): 47 s on 16 vCPUs (Intel Xeon).", "Together these used 20 vCPU-minutes."]}}